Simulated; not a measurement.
{"formula": "Ag3NbS4", "space_group": "P-43m", "property": "Seebeck coefficient against doping and temperature", "of": {"carriers": "electrons"}, "method": {"name": "Boltzmann equation at a constant relaxation time, on HSE06's bands with spin–orbit coupling, as our own script fitted them to its levels and r²SCAN's", "program": "The DFT code and BoltzTraP2 26.3.1", "known_error": "In our only tests with gaps over 1 eV in r²SCAN, on three oxides and TiCoSb, whose gaps reach 2.2 eV, it fell short of all 14 measured coefficients, typically by a third."}, "notes": ["BoltzTraP2 interpolated the bands from 82 k-points that symmetry leaves distinct, and misses further points near the edges by about 1 meV.", "Each mass is that of one parabolic band with as many electrons and the same conductivity or Seebeck coefficient.", "While one sign of carrier conducts, the coefficient depends on how the relaxation time changes with energy, and not on its length. The second set of values has scattering in proportion to the density of states, which in doped crystals missed measurements by more, nearly always falling short, and sometimes had the wrong sign.", "The highest power factor is sought among the dopings of 10¹⁷ to 10²¹ per cm³ that give the coefficient the carriers' own sign, and leave the Fermi level within 0.5 eV of the gap.", "Doping only moves the Fermi level in the static crystal's bands, which is crude at 10²¹ per cm³. Phonon drag and polarons are left out, and whether the crystal can be so doped or so heated isn't calculated.", "The remaining notes are on the crystal's structure and ground state.", "r²SCAN+rVV10 puts Cu's and Ag's filled d levels too high, so such a compound's gap is typically 0.6 to 1.1 eV too narrow, and can close."], "values": {"net_doping_per_cm3": [1e+18, 1e+19, 1e+20, 1e+21], "seebeck_coefficient_microvolt_per_K": {"300 K": [-631, -433, -240, -85], "600 K": [-715, -517, -320, -133], "900 K": [-758, -559, -362, -167]}, "seebeck_coefficient_with_scattering_by_density_of_states_microvolt_per_K": {"300 K": [-575, -378, -189, -45], "600 K": [-662, -464, -268, -85], "900 K": [-713, -514, -317, -126]}, "conductivity_over_relaxation_time_1e18_per_ohm_m_s": {"300 K": [0.019, 0.19, 1.9, 17], "600 K": [0.016, 0.15, 1.5, 13], "900 K": [0.011, 0.11, 1.1, 9.4]}, "fermi_level_above_the_conduction_band_bottom_eV": {"300 K": [-0.13, -0.07, 0.0, 0.11], "600 K": [-0.31, -0.19, -0.07, 0.08], "900 K": [-0.53, -0.35, -0.17, 0.03]}, "conductivity_mass_in_electron_masses": {"300 K": [1.5, 1.5, 1.5, 1.7], "600 K": [1.8, 1.8, 1.8, 2.2], "900 K": [2.5, 2.5, 2.6, 3.0]}, "seebeck_mass_in_electron_masses": {"300 K": [2.9, 2.9, 2.9, 3.0], "600 K": [2.8, 2.8, 2.8, 2.6], "900 K": [2.6, 2.6, 2.6, 2.4]}, "highest_power_factor_over_relaxation_time_1e10_W_per_m_K2_s": {"300 K": 14, "600 K": 25, "900 K": 27}, "doping_at_that_power_factor_per_cm3": {"300 K": 4e+20, "600 K": 6e+20, "900 K": 8e+20}, "seebeck_coefficient_at_that_power_factor_microvolt_per_K": {"300 K": -141, "600 K": -175, "900 K": -189}, "gap_of_these_bands_eV": 2.52}, "structure": {"cell": {"a": 5.988}, "sites": [["Ag", "3c", 0, 0.5, 0.5], ["Nb", "1b", 0.5, 0.5, 0.5], ["S", "4e", 0.2741, 0.2741, 0.2741]], "relaxed_in": "r²SCAN+rVV10", "starting_structure": "a calculated one, made by putting other elements into a structure from the Materials Project or the Crystallography Open Database and relaxing it with the learned potential PET-OMat"}, "ground_state": {"method": "r²SCAN+rVV10", "program": "dft", "energy_above_hull_meV_per_atom": 41, "magnetic_order": "none"}, "notes_on_the_results": {"notes": ["The bands are r²SCAN's, corrected by a fit to HSE06's own levels at 34 k-points. Near the edges the fit misses a point that is left out of it by about 4 meV, on average.", "The bands have a gap of 2.52 eV, against a gap of 1.81 eV in r²SCAN with spin–orbit coupling.", "Within 0.3 eV of their bottom, the conduction bands have minima at X (3 valleys), at Γ (one valley, 0.25 eV higher) and at a point near k = (0.5, 0.5, 0.23) (6 valleys, in one spin–orbit branch, 0.27 eV higher). Here k is in the reciprocal axes of the conventional cell. Valleys with a barrier of under 15 meV between them count as one. Where the coupling parts the spins, a valley that is named for a point may lie beside it."]}, "run_times": {"this_property": ["r²SCAN single point, 2 runs (8 atoms): 8 s (54 k-points) and 12 s (256 k-points) on 4 vCPUs (AMD EPYC).", "r²SCAN single point with band energies, 2 runs (8 atoms, 54 k-points): 11 s (bands at 19 k-points) and 13 s (bands at 13 k-points) on 4 vCPUs (AMD EPYC).", "r²SCAN+SOC single point with band energies, 2 runs (8 atoms, 54 k-points): 11 s (bands at 19 k-points) and 32 s (bands at 91 k-points) on 16 vCPUs (Intel Xeon).", "r²SCAN+SOC single point with band energies, 3 runs (8 atoms, 54 k-points): from 23 s (bands at 4 k-points) to 28 s (bands at 7 k-points) on 4 vCPUs (Intel Xeon), summing to 77 s.", "Gaussian-process model of a hybrid's correction to the bands, 3 runs: 2 s each on 4 vCPUs (AMD EPYC), summing to 6 s.", "HSE06+SOC single point with band energies, 2 runs (8 atoms, 3×3×3 k-mesh, light settings): 1.7 min (bands at 12 k-points) and 4.6 min (bands at 18 k-points) on 16 vCPUs (Intel Xeon).", "BoltzTraP2, band interpolation and Boltzmann transport (8 atoms, 18 bands, 82 irreducible k-points): 7 s on 4 vCPUs (AMD EPYC).", "BoltzTraP2, band interpolation and search for valleys (8 atoms, 18 bands, 82 irreducible k-points): 2 s on 4 vCPUs (AMD EPYC).", "Together these used 2.0 vCPU-hours."]}}